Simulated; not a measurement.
{"formula": "SrAg2Au10", "space_group": "Fmmm", "property": "optical response and colour of a metal", "method": {"name": "r²SCAN", "program": "dft", "known_error": "In our tests on 21 metals, its reflectance near 633 nm missed the measured one by 4 percentage points in the median, but by 19 to 28 in copper, TiN and AuAl₂, and in an earlier test by 38 in VN."}, "notes": ["The spectrum is that of independent particles, without local fields or spin–orbit coupling. The free electrons' damping isn't calculated, but taken as 0.1 eV. The transitions between bands are smeared by 0.1 eV, and their lifetimes, which would smooth peaks and dips, are left out.", "A reflectance is a flat surface's at normal incidence, and the colour is that of its mirror reflection in daylight. They and ε are means over polarisations. The film is free-standing and has that mean ε, and the sunlight is AM1.5G. The sphere is far smaller than the wavelength, and a value for a range is a mean over photon energy.", "r²SCAN puts the filled d bands of Au too high, so any transitions from them begin too low, in a true metal by some tenths of an eV.", "The lowest plasmon is taken as the first energy at which ε₁ rises through zero with an ε₂ under 2, or under 5 if that zero is sharp."], "structure": {"cell": {"a": 5.634, "b": 13.33, "c": 13.389}, "sites": [["Sr", "4a", 0, 0, 0], ["Ag", "8e", 0.25, 0.25, 0], ["Au", "8d", 0.25, 0, 0.25], ["Au", "16m", 0, 0.1092, 0.3921], ["Au", "16m", 0, 0.1759, 0.1732]], "relaxed_in": "r²SCAN", "starting_structure": "a calculated one from the Alexandria database"}, "values": {"unscreened_plasma_energy_of_free_electrons_eV": 5.07, "least_unscreened_plasma_energy_over_polarisations_eV": 4.67, "polarisation_of_plasmon_and_onset": "along b", "lowest_plasmon_eV": null, "interband_onset_eV": null, "reflectance_percent": {"450 nm": 47, "550 nm": 66, "633 nm": 74, "650 nm": 75}, "permittivity_at_633_nm": {"ε1": -12, "ε2": 9.0}, "interband_ε2": {"0.5 eV": 114, "0.75 eV": 64, "1 eV": 45, "1.25 eV": 26, "1.5 eV": 17, "2 eV": 8.5, "3 eV": 7.4, "5 eV": 4.9}, "plasmonic_quality_−ε1/ε2_at_633_nm": 1.3, "colour_CIELAB": {"L*": 85, "a*": 2, "b*": 17, "C*": 17}, "sunlight_absorbed_by_an_opaque_piece_percent": 29, "daylight_through_a_10_nm_film_percent": 43, "width_of_hyperbolic_range_eV": 0.0, "absorption_of_a_small_sphere_in_water_um2_per_um3": {"400 to 700 nm": 29, "700 to 1350 nm": 3.2}, "mean_interband_ε2_from_800_to_2500_nm": 47}, "ground_state": {"method": "r²SCAN", "program": "dft", "energy_above_hull_meV_per_atom": 50, "magnetic_order": "none"}, "notes_on_the_results": {"notes": ["The free electrons' plasma energy is 5.07 eV (4.7 along a, 5.4 along b and 5.1 along c). The plasmon is given for light polarised along b, where the crystal conducts best. That polarisation's ε₁ first rises through zero at 6.27 eV, but with an ε₂ of 3.0 that is too damped to count as a plasmon. With such a loss a zero counts only if its width is under a fifth of its energy, and this one's width is more than that energy. That polarisation has no plasmon up to 22 eV.", "For light polarised along b, the ε₂ of the transitions between bands is already over 1 at 0.3 eV, the lowest energy that is looked at, so no onset is given.", "At 633 nm, by axis, ε is −8.4 + 13i along a, −14 + 6.8i along b and −13 + 7.4i along c. Depending on the polarisation, it reflects 63% along a, 81% along b and 78% along c, a contrast of 18 points.", "The absorption of a small sphere of it in water has no strong, clear peak between 0.5 and 5 eV, but rises to 94 μm² per μm³ by 5 eV. The sphere's plasmon needs ε₁ near −3.5 and a small ε₂.", "From 6.27 eV to 6.77 eV, ε₁ is negative for one polarisation and positive for another, and that is the widest of several such stretches. But to count as hyperbolic it has to be larger in size than ε₂ in both, and no such range is 0.05 eV wide. Within that stretch it comes nearest at 6.57 eV, where ε is −0.23 + 2.7i along a, 0.24 + 3.0i along b and 0.22 + 2.9i along c."]}, "run_times": {"this_property": ["r²SCAN single point with independent-particle optics (13 atoms, 256 k-points, 128-point k-mesh for the optics, 198 bands, k·p interpolation between the k-points): 90 s on 4 vCPUs (AMD EPYC)."]}}